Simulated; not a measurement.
{"formula": "Ba7Nb3O15", "space_group": "P1", "property": "electronic permittivity and Born charges", "method": {"name": "HSE06 perturbation theory, with the ions held, on the structure from r²SCAN, in its magnetic order", "program": "dft", "known_error": "In our tests of HSE06 on 15 magnetic insulators, beside four in which it gave no value or didn't finish, the electronic permittivity was typically 6% from the measured one, and no crystal's mean error was much over 10%, except in two compounds of Eu, whose values were 20 and 51% too high."}, "notes": ["The indices and the reflectance, at normal incidence, hold well below the gap and above the vibrations, and the polarisability is by Clausius and Mossotti's relation. A single permittivity is a mean over directions, and the single index and the reflectance follow from the mean electronic permittivity. The principal indices are listed lowest first, and the birefringence is their spread.", "Tensors have x along a and y in the plane of a and b, and a Born tensor is that of the atom at its site's listed position, with a row for each direction of the field. An element's sites are numbered in the structure's order.", "The structure's stability wasn't tested in HSE06.", "The remaining notes are on the crystal's structure and ground state.", "Where the moments lie on non-metals, the gap in r²SCAN can be far narrower than a hybrid functional's.", "r²SCAN can choose the wrong magnetic order, or give one to a crystal that really has none."], "caution": "Some of these results are doubtful; see the notes after them.", "structure": {"cell": {"a": 8.987, "b": 10.663, "c": 10.738, "alpha": 79.07, "beta": 63.9, "gamma": 64.6}, "sites": [["Ba", "1a", 0, 0, 0], ["Ba", "1a", -0.0061, 0.9224, 0.6448], ["Ba", "1a", 0.0995, 0.124, 0.2633], ["Ba", "1a", 0.1675, 0.3265, 0.835], ["Ba", "1a", 0.1804, 0.474, 0.1773], ["Ba", "1a", 0.3098, 0.5252, 0.4304], ["Ba", "1a", 0.4077, 0.7284, 0.0633], ["Ba", "1a", 0.4175, 0.9207, 0.6449], ["Ba", "1a", 0.515, 0.1332, 0.2737], ["Ba", "1a", 0.6437, 0.1739, 0.5265], ["Ba", "1a", 0.6579, 0.3199, 0.8681], ["Ba", "1a", 0.7372, 0.5119, 0.4432], ["Ba", "1a", 0.822, 0.6483, 0.7046], ["Ba", "1a", 0.8401, 0.7231, 0.054], ["Nb", "1a", 0.0919, 0.2233, 0.5716], ["Nb", "1a", 0.3157, 0.6141, 0.7525], ["Nb", "1a", 0.4338, 0.8236, 0.3511], ["Nb", "1a", 0.5085, 0.0332, 0.9501], ["Nb", "1a", 0.7314, 0.4246, 0.1328], ["Nb", "1a", 0.9431, 0.8243, 0.3522], ["O", "1a", 0.0545, 0.7586, 0.1591], ["O", "1a", 0.0704, 0.0913, 0.7311], ["O", "1a", 0.1409, 0.5768, 0.7048], ["O", "1a", 0.1515, 0.8246, 0.3567], ["O", "1a", 0.1614, 0.2972, 0.3822], ["O", "1a", 0.1377, 0.7887, 0.8294], ["O", "1a", 0.2693, 0.0048, 0.4432], ["O", "1a", 0.2915, 0.0185, 0.9771], ["O", "1a", 0.293, 0.5013, 0.9078], ["O", "1a", 0.3316, 0.1895, 0.5641], ["O", "1a", 0.3813, 0.2019, 0.0794], ["O", "1a", 0.3588, 0.7329, 0.5355], ["O", "1a", 0.4529, 0.9158, 0.1682], ["O", "1a", 0.4394, 0.4448, 0.6252], ["O", "1a", 0.4964, 0.4508, 0.1368], ["O", "1a", 0.5329, 0.1472, 0.7958], ["O", "1a", 0.5395, 0.6443, 0.2601], ["O", "1a", 0.536, 0.6278, 0.7181], ["O", "1a", 0.6429, 0.8229, 0.3479], ["O", "1a", 0.6884, 0.8589, 0.8747], ["O", "1a", 0.6594, 0.3518, 0.3224], ["O", "1a", 0.6792, 0.0709, 1.0033], ["O", "1a", 0.7525, 0.5566, 0.9732], ["O", "1a", 0.7711, 0.8898, 0.5436], ["O", "1a", 0.8507, 0.0158, 0.2854], ["O", "1a", 0.879, 0.2661, 0.0233], ["O", "1a", 0.9118, 0.4613, 0.1614], ["O", "1a", 0.9026, 0.1962, 0.5471], ["O", "1a", 0.9502, 0.3817, 0.6817], ["O", "1a", 0.9706, 0.6329, 0.4172]], "relaxed_in": "r²SCAN", "starting_structure": "a guess, made by putting other elements into another crystal's structure, and relaxing or resizing it with learned potentials"}, "values": {"electronic_permittivity": 3.96, "refractive_index": 1.99, "principal_refractive_indices": [1.956, 1.966, 2.043], "birefringence": 0.088, "reflectance_below_the_gap": 0.109, "electronic_polarisability_Å3_per_formula_unit": 49.4, "electronic_permittivity_tensor": [[4.07, -0.11, -0.11], [-0.11, 3.92, 0.05], [-0.11, 0.05, 3.87]], "born_charges_e": [{"site": "Ba1", "mean": 3.21, "tensor": [[3.31, -0.11, 0.1], [-0.14, 3.12, -0.15], [-0.01, 0.02, 3.21]]}, {"site": "Ba2", "mean": 2.71, "tensor": [[2.86, -0.07, 0.04], [0.02, 2.65, 0.04], [-0.18, 0.1, 2.63]]}, {"site": "Ba3", "mean": 2.74, "tensor": [[2.99, 0.12, -0.23], [-0.3, 2.57, 0.21], [-0.02, 0.03, 2.65]]}, {"site": "Ba4", "mean": 2.72, "tensor": [[2.82, 0.3, 0], [0.1, 2.6, 0.05], [-0.1, -0.24, 2.74]]}, {"site": "Ba5", "mean": 3.13, "tensor": [[3.28, -0.31, -0.17], [-0.04, 3.16, -0.1], [0.01, 0.12, 2.95]]}, {"site": "Ba6", "mean": 2.53, "tensor": [[2.53, 0.03, 0.04], [0.23, 2.46, -0.05], [0.01, -0.05, 2.61]]}, {"site": "Ba7", "mean": 2.63, "tensor": [[2.78, -0.14, -0.07], [-0.1, 2.72, 0.12], [0.08, 0.07, 2.37]]}, {"site": "Ba8", "mean": 2.66, "tensor": [[2.8, -0.06, 0.14], [-0.1, 2.78, 0.1], [0.09, 0.06, 2.4]]}, {"site": "Ba9", "mean": 2.58, "tensor": [[2.6, 0.25, 0], [0.23, 2.48, -0.02], [0.02, -0.03, 2.66]]}, {"site": "Ba10", "mean": 3.13, "tensor": [[3.3, -0.31, -0.16], [-0.04, 3.17, -0.1], [0.04, 0.12, 2.93]]}, {"site": "Ba11", "mean": 2.72, "tensor": [[2.79, 0.31, 0.01], [0.11, 2.59, 0.09], [-0.1, -0.18, 2.77]]}, {"site": "Ba12", "mean": 2.79, "tensor": [[3.04, -0.11, -0.15], [-0.3, 2.62, 0.21], [-0.01, 0.04, 2.72]]}, {"site": "Ba13", "mean": 3.21, "tensor": [[3.31, -0.08, 0.08], [-0.14, 3.13, -0.15], [-0.02, 0.02, 3.19]]}, {"site": "Ba14", "mean": 2.75, "tensor": [[2.89, -0.13, -0.21], [0.02, 2.68, -0.01], [-0.19, 0.05, 2.67]]}, {"site": "Nb1", "mean": 5.67, "tensor": [[5.83, 0.16, -0.08], [-0.01, 5.23, -0.1], [0.05, -0.15, 5.94]]}, {"site": "Nb2", "mean": 4.46, "tensor": [[3.59, 1.1, 0.53], [0.96, 4.77, -0.96], [0.47, -1.03, 5.04]]}, {"site": "Nb3", "mean": 5.64, "tensor": [[4.78, 0.12, 0.06], [0.1, 6.04, 0.1], [0.06, 0.09, 6.09]]}, {"site": "Nb4", "mean": 4.5, "tensor": [[3.65, 1.1, 0.55], [0.95, 4.82, -0.91], [0.47, -0.98, 5.03]]}, {"site": "Nb5", "mean": 5.66, "tensor": [[5.8, 0.27, -0.06], [0.14, 5.22, -0.08], [0.05, -0.15, 5.96]]}, {"site": "Nb6", "mean": 5.39, "tensor": [[4.95, -0.02, -0.17], [-0.01, 5.78, 0.11], [-0.12, 0.04, 5.45]]}, {"site": "O1", "mean": -2.49, "tensor": [[-2.12, 0, -0.22], [-0.08, -2.15, -0.51], [-0.28, -0.47, -3.2]]}, {"site": "O2", "mean": -2.62, "tensor": [[-1.97, -0.05, 0.1], [-0.01, -2.71, 0.68], [0.05, 0.8, -3.17]]}, {"site": "O3", "mean": -1.73, "tensor": [[-2.14, -0.23, -0.26], [-0.63, -1.43, 0.17], [-0.45, 0.12, -1.63]]}, {"site": "O4", "mean": -2.26, "tensor": [[-4.16, -0.01, -0.02], [0, -1.32, -0.05], [-0.02, -0.04, -1.28]]}, {"site": "O5", "mean": -2.61, "tensor": [[-1.82, 0, 0.29], [0, -2.4, 0.81], [0.1, 0.8, -3.62]]}, {"site": "O6", "mean": -2.34, "tensor": [[-1.3, 0.48, 0.26], [0.3, -3.41, -0.78], [0.11, -0.73, -2.32]]}, {"site": "O7", "mean": -2.52, "tensor": [[-1.65, 0.15, 0.08], [0.22, -3.58, -0.97], [0.08, -0.94, -2.31]]}, {"site": "O8", "mean": -2.38, "tensor": [[-4.04, -0.41, 0.13], [-0.11, -1.44, 0.25], [0.28, 0.24, -1.67]]}, {"site": "O9", "mean": -2.31, "tensor": [[-1.39, 0, -0.2], [-0.04, -2.2, 1.3], [-0.14, 1.29, -3.35]]}, {"site": "O10", "mean": -2.57, "tensor": [[-3.92, 0.27, 0.16], [0.11, -1.94, -0.06], [0.05, -0.1, -1.84]]}, {"site": "O11", "mean": -1.61, "tensor": [[-1.19, -0.79, -0.38], [-0.24, -1.8, -0.31], [-0.15, -0.17, -1.85]]}, {"site": "O12", "mean": -2.47, "tensor": [[-1.48, -0.17, 0.09], [-0.18, -2.25, 1.04], [0.13, 0.99, -3.69]]}, {"site": "O13", "mean": -2.47, "tensor": [[-1.49, -0.01, -0.26], [0.06, -2.26, 1.02], [-0.33, 0.99, -3.66]]}, {"site": "O14", "mean": -1.6, "tensor": [[-1.18, -0.78, -0.41], [-0.21, -1.79, -0.28], [-0.17, -0.14, -1.82]]}, {"site": "O15", "mean": -2.56, "tensor": [[-3.96, 0.2, 0.15], [0.03, -1.91, -0.09], [0.02, -0.13, -1.82]]}, {"site": "O16", "mean": -2.31, "tensor": [[-1.4, -0.03, -0.16], [-0.06, -2.22, 1.31], [-0.13, 1.29, -3.32]]}, {"site": "O17", "mean": -2.52, "tensor": [[-1.68, -0.26, -0.1], [-0.35, -3.57, -0.95], [-0.17, -0.93, -2.31]]}, {"site": "O18", "mean": -2.38, "tensor": [[-4.0, -0.4, 0.19], [-0.1, -1.46, 0.23], [0.36, 0.22, -1.67]]}, {"site": "O19", "mean": -2.13, "tensor": [[-3.72, -0.02, 0.04], [-0.01, -1.34, -0.07], [0.03, -0.05, -1.34]]}, {"site": "O20", "mean": -2.33, "tensor": [[-1.29, 0.51, 0.27], [0.37, -3.43, -0.79], [0.12, -0.73, -2.28]]}, {"site": "O21", "mean": -2.62, "tensor": [[-1.82, -0.01, 0.25], [-0.03, -2.38, 0.79], [0.08, 0.79, -3.64]]}, {"site": "O22", "mean": -1.74, "tensor": [[-2.14, -0.26, -0.28], [-0.62, -1.43, 0.12], [-0.47, 0.09, -1.66]]}, {"site": "O23", "mean": -2.62, "tensor": [[-1.97, -0.05, 0.14], [0, -2.7, 0.68], [0.07, 0.81, -3.18]]}, {"site": "O24", "mean": -2.5, "tensor": [[-2.19, 0.21, 0.4], [0.17, -2.16, -0.51], [0.36, -0.46, -3.16]]}, {"site": "O25", "mean": -2.49, "tensor": [[-2.11, 0.32, -0.12], [0.36, -3.34, 0.49], [-0.09, 0.43, -2.03]]}, {"site": "O26", "mean": -2.43, "tensor": [[-1.62, -0.06, 0.09], [0.05, -3.42, -1.19], [0.17, -1.15, -2.25]]}, {"site": "O27", "mean": -2.64, "tensor": [[-4.13, -0.29, -0.3], [-0.22, -1.9, 0], [-0.25, 0, -1.88]]}, {"site": "O28", "mean": -2.65, "tensor": [[-4.22, -0.21, -0.3], [-0.11, -1.91, -0.02], [-0.21, -0.03, -1.81]]}, {"site": "O29", "mean": -2.43, "tensor": [[-1.65, -0.13, 0.01], [0.02, -3.41, -1.19], [0.1, -1.14, -2.24]]}, {"site": "O30", "mean": -2.5, "tensor": [[-2.13, -0.37, 0.11], [-0.38, -3.35, 0.48], [0.13, 0.42, -2.01]]}]}, "ground_state": {"method": "r²SCAN", "program": "dft", "energy_above_hull_meV_per_atom": 24, "magnetic_order": "ferromagnetic", "kind_of_order_is_decided_in_this_method": false}, "notes_on_the_results": {"notes": ["Where the gap without exact exchange is narrow or closed, as it is here, HSE06's electronic permittivity can be far off.", "The remaining notes are on the crystal's structure and ground state.", "The magnetic order is undecided, since the lowest states are too close to rank with confidence."]}, "run_times": {"this_property": ["HSE06 single point (50 atoms, 12 k-points, spin-polarised): 1.9 min on 16 vCPUs (AMD EPYC).", "HSE06 DFPT permittivity and Born charges with their ground state (50 atoms, 12 k-points, further k-points of its own for the field's response, spin-polarised): 22 min on 32 vCPUs (AMD EPYC).", "Together these used 12 vCPU-hours."]}}